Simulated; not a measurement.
{"formula": "La2AuAl6Si4", "space_group": "R-3m", "property": "Mössbauer parameters", "of": {"nucleus": "197Au"}, "method": {"name": "r²SCAN", "program": "dft", "known_error": "Those of linear gold(I) were 11 to 38% too small, and those of square-planar gold(III) up to 1.9 mm/s off, most of all where the measured one is near zero."}, "notes": ["Spin–orbit coupling is left out, which can move the gradients at and beside Au. In our tests it moved some heavy elements' by next to nothing, and Bi's in Bi₂Se₃ by over half.", "The line was fitted to shifts from −1.47 to +2.45 mm/s, so one outside that range may be further off."], "structure": {"cell": {"a": 4.222, "c": 52.949}, "sites": [["La", "6c", 0, 0, 0.4333], ["Au", "3a", 0, 0, 0], ["Al", "6c", 0, 0, 0.0492], ["Al", "6c", 0, 0, 0.1844], ["Al", "6c", 0, 0, 0.3181], ["Si", "6c", 0, 0, 0.1367], ["Si", "6c", 0, 0, 0.2695]], "relaxed_in": "r²SCAN", "starting_structure": "a guess, made by putting other elements into another crystal's structure, and relaxing or resizing it with learned potentials"}, "values": {"sites": {"Au": {"isomer_shift_mm_per_s": null, "quadrupole_splitting_mm_per_s": 0.7, "Vzz_1e21_V_per_m2": 6.62, "asymmetry": 0, "Vzz_axis": "along c (towards a neighbouring Al)"}}}, "ground_state": {"method": "r²SCAN", "program": "dft", "energy_above_hull_meV_per_atom": 0, "magnetic_order": "none"}, "notes_on_the_results": {"notes": ["The parameters are for atoms at rest. Velocities are for the γ ray of 77.3 keV. The splitting has the sign of eQVzz, for the ground level's tabulated quadrupole moment Q of +547 mb (Stone, IAEA, INDC(NDS)-0833, 2021).", "At Au the isomer shift comes out as +5.63 mm/s.", "By Löwdin's projections in the DFT code, Au's d orbitals hold 9.47 electrons, and dxy + dx²−y² − (dxz + dyz)/2 − dz² is +0.01, with z along the axis of Vzz. These counts move charge from anions to cations, so they compare only between sites with like neighbours, and to about 0.03 electron. A positive imbalance makes Vzz more positive, but uneven p orbitals, which aren't counted, often outweigh it.", "The isomer shift is against a source in Pt, from the density at the nucleus by a straight line that is fitted to the measured shifts of 12 sites. It misses those by nearly a fifth of their range, so the shift isn't given as a value."]}, "run_times": {"this_property": ["r²SCAN single point with electric field gradients (13 atoms, 675 k-points): 75 s on 4 vCPUs (Intel Xeon).", "r²SCAN single point with electric field gradients on a coarser k-mesh as a check (13 atoms, 361 k-points): 13 s on 4 vCPUs (AMD EPYC).", "r²SCAN single point (13 atoms, 361 k-points): 22 s on 4 vCPUs (AMD EPYC).", "Together these used 7.3 vCPU-minutes."]}}